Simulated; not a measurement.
{"formula": "Sc8Ag2In", "space_group": "C2/m", "property": "Bader charges", "method": {"name": "r²SCAN, with Bader's analysis of the density", "program": "our DFT code", "known_error": "In our tests on over 100 crystals, our DFT code's and VASP's mean charges of an element differed by 0.01 e in the median, and by about 0.3 e at most, in perchlorates, where our DFT code's match a calculation with all the electrons."}, "notes": ["Sites are numbered by element in the order of the structure's list, and are given only where an element's atoms differ by 0.05 e or more.", "A Bader charge is not an oxidation state: in a salt it's usually smaller, and in an alloy it also counts how the atoms share the space.", "Our own script averages the atoms' charges, and gives any maximum of the density on a bond between two like atoms of a non-metal or metalloid to those atoms.", "Electrons between the atoms, as in an electride, count as an atom's unless the density has a maximum there."], "caution": "The crystal's structure or ground state is in some doubt; see the notes after the results.", "structure": {"cell": {"a": 15.74, "b": 4.728, "c": 7.425, "beta": 115.07}, "sites": [["Sc", "4i", 0.0979, 0, 0.467], ["Sc", "4i", 0.1832, 0, 0.9589], ["Sc", "4i", 0.3309, 0, 0.754], ["Sc", "4i", 0.4539, 0, 0.2549], ["Ag", "4i", 0.3038, 0, 0.3551], ["In", "2a", 0, 0, 0]], "relaxed_in": "r²SCAN", "starting_structure": "a calculated one from the Alexandria database"}, "values": {"mean_charges_e": {"Sc": 0.99, "Ag": -2.61, "In": -2.43}, "charges_of_unlike_sites_e": {"Sc1": 1.06, "Sc2": 1.06, "Sc3": 0.86, "Sc4": 0.98}, "mean_basin_volumes_Å3": {"Sc": 16.6, "Ag": 36.0, "In": 43.2}, "electrons_outside_the_atoms_per_formula_unit": 0.28}, "ground_state": {"method": "r²SCAN", "program": "our DFT code", "energy_above_hull_meV_per_atom": 58, "magnetic_order": "antiferromagnetic", "kind_of_order_is_decided_in_this_method": false}, "notes_on_the_results": {"notes": ["The density has maxima away from the nuclei, whose 0.28 electrons per formula unit belong to no atom.", "The remaining notes are on the crystal's structure and ground state.", "The magnetic order is undecided, since the lowest states are too close to rank with confidence. DFT often gives a metal weak moments that the real one lacks, so this one's may not be real."]}, "run_times": {"this_property": ["Our DFT code, r²SCAN single point with Bader charges (22 atoms, 192 k-points, spin-polarised): 2.2 min on 16 vCPUs (AMD EPYC)."]}}